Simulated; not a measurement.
{"material": "SrHfO₃/LaInO₃ on SrHfO₃(001)", "family": "junctions of perovskite oxides", "design": {"substrate": "SrHfO3", "face": "001", "first": "SrHfO3", "second": "LaInO3"}, "junction": "SrHfO₃/LaInO₃ on SrHfO₃(001)", "structure": "perovskite", "substrate": "SrHfO₃", "face": "(001)", "method": {"program": "dft", "version": "0.2.0 for most permittivities and relaxations of superlattices", "settings": "PAW at 520 eV. Each layer is relaxed in r²SCAN as a strained bulk crystal. Its band edges are those of a dielectric-dependent hybrid, which is PBE0 with its share of exact exchange set once to the inverse of the layer's electronic permittivity in r²SCAN. r²SCAN adds the shifts from a finer k-mesh and from spin–orbit coupling. The potentials at the atoms of an r²SCAN superlattice line up the two layers, whose middles are held while the interfaces relax, and the barriers are the mean of its two interfaces'."}, "check_against_measurements": {"summary": "The barrier for holes was compared with five measured junctions (Schafranek et al., 2011; Treske et al., 2015; Baniecki et al., 2017; Kim et al., 2019; Hoffmann et al., 2026), which are too few for a verdict. Two of the five are photoemission values that their authors think 0.3 and 0.4 eV too small, and two more junctions were left out since laboratories disagree. Its mean error was 0.58 eV in a value, more than the measured values' mean size of 0.34 eV, and 0.43 eV in a change between two junctions, which beats predicting no change (0.73 eV) only through one of the five. Two barriers calculated as 1.1 eV were measured as 0.16 and 0.30 eV, and one calculated as −0.54 eV as 0.15 eV. HSE06, which hadn't been chosen beforehand, did better on the same five, with 0.37 eV in a value and 0.16 eV in a change. The barrier for electrons did worse than predicting no change, with a mean error of 1.2 eV on six junctions, whose values were derived from valence offsets and gaps, or from tunnelling fits that their authors call underestimates (Kim et al., 2017 and 2019; Cho et al., 2021). Alloys and the gaps are unchecked.", "properties": {"barrier for holes": {"bar": "missed, with too few cases, an error in a change of 0.43 eV, against a bar of 0.35 and 0.73 for predicting no change, and an error in a value of 0.58 eV, against a bar of 0.17", "least_change_taken_as_resolved": "0.75 eV"}}, "failed": {"barrier for electrons": "an error in a change of 0.83 eV, against a bar of 0.13 and 0.27 for predicting no change"}}, "warnings": "An alloy is one small ordered cell, the interfaces are undoped, and the atoms don't vibrate. Whether a layer could be grown, or would relax its strain, separate or take another structure, is untested. Each bulk layer keeps a centre of inversion, so a ferroelectric is calculated unpolarised. The superlattice's free planes can polarise. In five junctions with a titanate, barring their moves in the plane changed the r²SCAN line-up by up to 0.05 eV. Relaxed in the DFT code's r²SCAN, eleven alloys' lattice constants lay from 0.1% below to 0.8% above the interpolated ones, so an alloy's strains can be out by that much. Two B cations in equal amounts are in rock-salt order, whose gap may be far from a random alloy's. The layers share an AO plane at one interface and a BO₂ plane at the other, and the barriers are the mean of the two. Those planes leave no charge even where the cations' valences differ, so any electron gas is left out.", "definitions": "The barrier for electrons is the second layer's conduction edge less the first's, and that for holes is the first's valence edge less the second's. Of the four methods, the last is the result, and the only one that the check against measurements speaks of. The substrate only sets the lattice in the plane. Strain is positive under tension, against a lattice that in an alloy is interpolated linearly between calculated ones.", "barriers_from_the_first_layer_into_the_second_eV": {"r²SCAN": {"electrons": -0.766, "holes": -0.467}, "HSE06": {"electrons": -0.923, "holes": -0.564}, "dielectric-dependent hybrid": {"electrons": -1.02, "holes": -0.677}, "that hybrid with spin–orbit coupling": {"electrons": -0.958, "holes": -0.635}}, "calculated_alignment": "straddling (type I)", "layers": [{"material": "SrHfO₃", "is_an_ordered_model_of_an_alloy": false, "strains_along_the_cell_vectors_in_the_plane_percent": [0.0, 0.0], "principal_strains_in_the_plane_percent": [0.0, 0.0], "strain_along_the_growth_percent": -0.1, "mean_bonds_A": {"Hf–O": 2.082}, "mean_B_O_B_angles_degrees": {"in the plane": 158.0, "across the plane": 157.3}, "electronic_permittivity_r2scan": 4.08, "share_of_exact_exchange": 0.245, "orbitals_of_the_edges_r2scan": {"valence": {"O 2p": 0.979, "Hf 5p": 0.009, "Hf 4f": 0.009}, "conduction": {"O 2p": 0.023, "Hf 5d": 0.977}}, "gap_eV": {"r²SCAN": 4.762, "HSE06": 5.842, "dielectric-dependent hybrid": 6.542, "that hybrid with spin–orbit coupling": 6.437}, "structure_before_relaxing_A": {"symbols": ["O", "O", "O", "O", "O", "O", "O", "O", "O", "O", "O", "O", "Hf", "Hf", "Hf", "Hf", "Sr", "Sr", "Sr", "Sr"], "cell": [[5.78, 0.0, 0.0], [0.0, 5.78, 0.0], [0.0, 0.0, 8.174]], "positions": [[1.3005, 1.5895, -0.204354], [4.1905, 1.3005, 0.204354], [1.5895, 4.4795, -0.204354], [4.4795, 4.1905, 0.204354], [0.288995, 0.0, 2.0435], [2.601005, 2.89, 2.0435], [1.3005, 1.5895, 4.291354], [4.1905, 1.3005, 3.882646], [1.5895, 4.4795, 4.291354], [4.4795, 4.1905, 3.882646], [-0.288995, 0.0, 6.1305], [3.178995, 2.89, 6.1305], [0.0, 0.0, 0.0], [2.89, 2.89, 0.0], [0.0, 0.0, 4.087], [2.89, 2.89, 4.087], [2.89, 0.0, 2.0435], [0.0, 2.89, 2.0435], [2.89, 0.0, 6.1305], [0.0, 2.89, 6.1305]]}, "structure_after_relaxing_A": {"symbols": ["O", "O", "O", "O", "O", "O", "O", "O", "O", "O", "O", "O", "Hf", "Hf", "Hf", "Hf", "Sr", "Sr", "Sr", "Sr"], "cell": [[5.78, 0.0, 0.0], [0.0, 5.78, 0.0], [0.0, 0.0, 8.165971]], "positions": [[1.258834, 1.631939, 7.868337], [4.148834, 1.258061, 0.297634], [1.631166, 4.521939, 7.868337], [4.521166, 4.148061, 0.297634], [0.401186, 0.085236, 2.041493], [2.488814, 2.975236, 2.041493], [1.258834, 1.631939, 4.380619], [4.148834, 1.258061, 3.785352], [1.631166, 4.521939, 4.380619], [4.521166, 4.148061, 3.785352], [5.378814, -0.085236, 6.124478], [3.291186, 2.804764, 6.124478], [0.0, -0.0, 0.0], [2.89, 2.89, 0.0], [0.0, -0.0, 4.082985], [2.89, 2.89, 4.082985], [2.920669, -0.14694, 2.041493], [-0.030669, 2.74306, 2.041493], [2.859331, 0.14694, 6.124478], [0.030669, 3.03694, 6.124478]]}}, {"material": "LaInO₃", "is_an_ordered_model_of_an_alloy": false, "strains_along_the_cell_vectors_in_the_plane_percent": [-1.01, -1.01], "principal_strains_in_the_plane_percent": [-1.01, -1.01], "strain_along_the_growth_percent": 1.07, "mean_bonds_A": {"In–O": 2.162}, "mean_B_O_B_angles_degrees": {"in the plane": 144.6, "across the plane": 143.7}, "electronic_permittivity_r2scan": 4.47, "share_of_exact_exchange": 0.224, "orbitals_of_the_edges_r2scan": {"valence": {"O 2p": 0.933, "In 4d": 0.056, "La 4f": 0.008}, "conduction": {"O 2s": 0.249, "O 2p": 0.157, "In 5s": 0.338, "La 5s": 0.022, "La 6s": 0.223, "La 4f": 0.009}}, "gap_eV": {"r²SCAN": 3.529, "HSE06": 4.354, "dielectric-dependent hybrid": 4.844, "that hybrid with spin–orbit coupling": 4.844}, "structure_before_relaxing_A": {"symbols": ["O", "O", "O", "O", "O", "O", "O", "O", "O", "O", "O", "O", "In", "In", "In", "In", "La", "La", "La", "La"], "cell": [[5.78, 0.0, 0.0], [0.0, 5.78, 0.0], [0.0, 0.0, 8.307468]], "positions": [[1.3005, 1.5895, -0.207702], [4.1905, 1.3005, 0.207702], [1.5895, 4.4795, -0.207702], [4.4795, 4.1905, 0.207702], [0.288979, 0.0, 2.076867], [2.601021, 2.89, 2.076867], [1.3005, 1.5895, 4.361436], [4.1905, 1.3005, 3.946032], [1.5895, 4.4795, 4.361436], [4.4795, 4.1905, 3.946032], [-0.288979, 0.0, 6.230601], [3.178979, 2.89, 6.230601], [0.0, 0.0, 0.0], [2.89, 2.89, 0.0], [0.0, 0.0, 4.153734], [2.89, 2.89, 4.153734], [2.89, 0.0, 2.076867], [0.0, 2.89, 2.076867], [2.89, 0.0, 6.230601], [0.0, 2.89, 6.230601]]}, "structure_after_relaxing_A": {"symbols": ["O", "O", "O", "O", "O", "O", "O", "O", "O", "O", "O", "O", "In", "In", "In", "In", "La", "La", "La", "La"], "cell": [[5.78, 0.0, 0.0], [0.0, 5.78, 0.0], [0.0, 0.0, 8.345301]], "positions": [[1.153358, 1.733922, 7.839746], [4.043358, 1.156078, 0.505555], [1.736642, 4.623922, 7.839746], [4.626642, 4.046078, 0.505555], [0.641637, 0.235419, 2.086325], [2.248363, 3.125419, 2.086325], [1.153358, 1.733922, 4.678206], [4.043358, 1.156078, 3.667095], [1.736642, 4.623922, 4.678206], [4.626642, 4.046078, 3.667095], [5.138363, -0.235419, 6.258976], [3.531637, 2.654581, 6.258976], [0.0, -0.0, 0.0], [2.89, 2.89, 0.0], [-0.0, -0.0, 4.172651], [2.89, 2.89, 4.172651], [2.966932, -0.268753, 2.086325], [-0.076932, 2.621247, 2.086325], [2.813068, 0.268753, 6.258976], [0.076932, 3.158753, 6.258976]]}}], "superlattice": {"thicknesses_A": {"LaInO₃": 22.9, "SrHfO₃": 26.5}, "atoms_held": [1, 3, 6, 8, 11, 14, 17, 20, 23, 26, 29, 31, 34, 36, 39, 42, 45, 48, 51, 53, 56, 59, 63, 66, 70, 73, 76, 79, 82, 85, 89, 92, 95, 98, 102, 105, 108, 111, 115, 118], "structure_before_relaxing_A": {"symbols": ["O", "O", "O", "O", "O", "O", "O", "O", "O", "O", "O", "O", "O", "O", "O", "O", "O", "O", "O", "O", "O", "O", "O", "O", "O", "O", "O", "O", "O", "O", "O", "O", "O", "In", "In", "In", "In", "In", "In", "In", "In", "In", "In", "In", "La", "La", "La", "La", "La", "La", "La", "La", "La", "La", "La", "O", "O", "O", "O", "O", "O", "O", "O", "O", "O", "O", "O", "O", "O", "O", "O", "O", "O", "O", "O", "O", "O", "O", "O", "O", "O", "O", "O", "O", "O", "O", "O", "O", "O", "O", "O", "O", "O", "O", "Hf", "Hf", "Hf", "Hf", "Hf", "Hf", "Hf", "Hf", "Hf", "Hf", "Hf", "Hf", "Hf", "Sr", "Sr", "Sr", "Sr", "Sr", "Sr", "Sr", "Sr", "Sr", "Sr", "Sr", "Sr", "Sr"], "cell": [[5.78, 0.0, 0.0], [0.0, 5.78, 0.0], [0.0, 0.0, 49.488984]], "positions": [[1.153358, 1.733922, 48.983428], [1.153358, 1.733922, 7.839746], [1.153358, 1.733922, 16.185047], [4.043358, 1.156078, 8.850856], [4.043358, 1.156078, 17.196157], [1.736642, 4.623922, 48.983428], [1.736642, 4.623922, 7.839746], [1.736642, 4.623922, 16.185047], [4.626642, 4.046078, 8.850856], [4.626642, 4.046078, 17.196157], [0.641637, 0.235419, 2.086325], [0.641637, 0.235419, 10.431626], [0.641637, 0.235419, 18.776927], [2.248363, 3.125419, 2.086325], [2.248363, 3.125419, 10.431626], [2.248363, 3.125419, 18.776927], [1.153358, 1.733922, 4.678206], [1.153358, 1.733922, 13.023507], [1.153358, 1.733922, 21.368808], [4.043358, 1.156078, 3.667095], [4.043358, 1.156078, 12.012396], [4.043358, 1.156078, 20.357697], [1.736642, 4.623922, 4.678206], [1.736642, 4.623922, 13.023507], [1.736642, 4.623922, 21.368808], [4.626642, 4.046078, 3.667095], [4.626642, 4.046078, 12.012396], [4.626642, 4.046078, 20.357697], [5.138363, 5.544581, 6.258976], [5.138363, 5.544581, 14.604277], [3.531637, 2.654581, 6.258976], [3.531637, 2.654581, 14.604277], [3.531637, 2.654581, 22.949578], [0.0, 0.0, -0.0], [0.0, 0.0, 8.345301], [0.0, 0.0, 16.690602], [2.89, 2.89, 8.345301], [2.89, 2.89, 16.690602], [0.0, 0.0, 4.172651], [0.0, 0.0, 12.517952], [0.0, 0.0, 20.863253], [2.89, 2.89, 4.172651], [2.89, 2.89, 12.517952], [2.89, 2.89, 20.863253], [2.966932, 5.511247, 2.086325], [2.966932, 5.511247, 10.431626], [2.966932, 5.511247, 18.776927], [5.703068, 2.621247, 2.086325], [5.703068, 2.621247, 10.431626], [5.703068, 2.621247, 18.776927], [2.813068, 0.268753, 6.258976], [2.813068, 0.268753, 14.604277], [0.076932, 3.158753, 6.258976], [0.076932, 3.158753, 14.604277], [0.076932, 3.158753, 22.949578], [1.258834, 1.631939, 24.693437], [1.258834, 1.631939, 32.859408], [1.258834, 1.631939, 41.025379], [4.148834, 1.258061, 25.288705], [4.148834, 1.258061, 33.454676], [4.148834, 1.258061, 41.620647], [4.148834, 1.258061, 0.297634], [1.631166, 4.521939, 24.693437], [1.631166, 4.521939, 32.859408], [1.631166, 4.521939, 41.025379], [4.521166, 4.148061, 25.288705], [4.521166, 4.148061, 33.454676], [4.521166, 4.148061, 41.620647], [4.521166, 4.148061, 0.297634], [0.401186, 0.085236, 27.032564], [0.401186, 0.085236, 35.198535], [0.401186, 0.085236, 43.364506], [2.488814, 2.975236, 27.032564], [2.488814, 2.975236, 35.198535], [2.488814, 2.975236, 43.364506], [1.258834, 1.631939, 29.37169], [1.258834, 1.631939, 37.537661], [1.258834, 1.631939, 45.703632], [4.148834, 1.258061, 28.776423], [4.148834, 1.258061, 36.942394], [4.148834, 1.258061, 45.108365], [1.631166, 4.521939, 29.37169], [1.631166, 4.521939, 37.537661], [1.631166, 4.521939, 45.703632], [4.521166, 4.148061, 28.776423], [4.521166, 4.148061, 36.942394], [4.521166, 4.148061, 45.108365], [5.378814, 5.694764, 22.949578], [5.378814, 5.694764, 31.115549], [5.378814, 5.694764, 39.28152], [5.378814, 5.694764, 47.447491], [3.291186, 2.804764, 31.115549], [3.291186, 2.804764, 39.28152], [3.291186, 2.804764, 47.447491], [0.0, 0.0, 24.991071], [0.0, 0.0, 33.157042], [0.0, 0.0, 41.323013], [2.89, 2.89, 24.991071], [2.89, 2.89, 33.157042], [2.89, 2.89, 41.323013], [2.89, 2.89, 0.0], [0.0, 0.0, 29.074056], [0.0, 0.0, 37.240027], [0.0, 0.0, 45.405998], [2.89, 2.89, 29.074056], [2.89, 2.89, 37.240027], [2.89, 2.89, 45.405998], [2.920669, 5.63306, 27.032564], [2.920669, 5.63306, 35.198535], [2.920669, 5.63306, 43.364506], [5.749331, 2.74306, 27.032564], [5.749331, 2.74306, 35.198535], [5.749331, 2.74306, 43.364506], [2.859331, 0.14694, 22.949578], [2.859331, 0.14694, 31.115549], [2.859331, 0.14694, 39.28152], [2.859331, 0.14694, 47.447491], [0.030669, 3.03694, 31.115549], [0.030669, 3.03694, 39.28152], [0.030669, 3.03694, 47.447491]]}, "structure_after_relaxing_A": {"symbols": ["O", "O", "O", "O", "O", "O", "O", "O", "O", "O", "O", "O", "O", "O", "O", "O", "O", "O", "O", "O", "O", "O", "O", "O", "O", "O", "O", "O", "O", "O", "O", "O", "O", "In", "In", "In", "In", "In", "In", "In", "In", "In", "In", "In", "La", "La", "La", "La", "La", "La", "La", "La", "La", "La", "La", "O", "O", "O", "O", "O", "O", "O", "O", "O", "O", "O", "O", "O", "O", "O", "O", "O", "O", "O", "O", "O", "O", "O", "O", "O", "O", "O", "O", "O", "O", "O", "O", "O", "O", "O", "O", "O", "O", "O", "Hf", "Hf", "Hf", "Hf", "Hf", "Hf", "Hf", "Hf", "Hf", "Hf", "Hf", "Hf", "Hf", "Sr", "Sr", "Sr", "Sr", "Sr", "Sr", "Sr", "Sr", "Sr", "Sr", "Sr", "Sr", "Sr"], "cell": [[5.78, 0.0, 0.0], [0.0, 5.78, 0.0], [0.0, 0.0, 49.488984]], "positions": [[1.180045, 1.783464, 49.223467], [1.153358, 1.733922, 7.839746], [1.153055, 1.729879, 16.175375], [4.043358, 1.156078, 8.850856], [4.036554, 1.14991, 17.203182], [1.793581, 4.617646, 49.211699], [1.736642, 4.623922, 7.839746], [1.733466, 4.621717, 16.180003], [4.626642, 4.046078, 8.850856], [4.624584, 4.045698, 17.212042], [0.608262, 0.215704, 2.11043], [0.641637, 0.235419, 10.431626], [0.631312, 0.234041, 18.768607], [2.310364, 3.08445, 2.059335], [2.248363, 3.125419, 10.431626], [2.250578, 3.117246, 18.761848], [1.152269, 1.746329, 4.663802], [1.153358, 1.733922, 13.023507], [1.095187, 1.757846, 21.306456], [4.041308, 1.163742, 3.666591], [4.043358, 1.156078, 12.012396], [4.026144, 1.142126, 20.386819], [1.744549, 4.632821, 4.659492], [1.736642, 4.623922, 13.023507], [1.656987, 4.549827, 21.331512], [4.626104, 4.048632, 3.65667], [4.626642, 4.046078, 12.012396], [4.610613, 4.027178, 20.421202], [5.138557, 5.544122, 6.258546], [5.138363, 5.544581, 14.604277], [3.533552, 2.654474, 6.260325], [3.531637, 2.654581, 14.604277], [3.448269, 2.771825, 22.990905], [0.018723, -0.006871, 0.006986], [0.0, 0.0, 8.345301], [-0.004914, 0.00033, 16.689672], [2.89, 2.89, 8.345301], [2.889864, 2.887617, 16.689228], [-0.010129, 0.003016, 4.178151], [0.0, 0.0, 12.517952], [8e-05, -0.006522, 20.855945], [2.901037, 2.897758, 4.175008], [2.89, 2.89, 12.517952], [2.859994, 2.869196, 20.858968], [2.947035, 5.541567, 2.079046], [2.966932, 5.511247, 10.431626], [2.955, 5.505437, 18.784748], [5.719597, 2.625655, 2.072465], [5.703068, 2.621247, 10.431626], [5.702226, 2.622698, 18.798246], [2.810437, 0.269882, 6.257054], [2.813068, 0.268753, 14.604277], [0.079665, 3.157111, 6.257689], [0.076932, 3.158753, 14.604277], [0.059285, 3.147033, 22.862936], [1.215867, 1.686527, 24.614107], [1.258834, 1.631939, 32.859408], [1.259336, 1.631524, 41.022096], [4.134644, 1.263976, 25.345578], [4.148834, 1.258061, 33.454676], [4.148172, 1.259472, 41.619754], [4.060748, 1.249577, 0.495371], [1.607629, 4.516181, 24.644415], [1.631166, 4.521939, 32.859408], [1.629852, 4.520838, 41.024719], [4.522119, 4.154343, 25.332422], [4.521166, 4.148061, 33.454676], [4.518611, 4.149113, 41.621054], [4.542062, 4.067683, 0.490296], [0.425267, 0.104332, 27.026996], [0.401186, 0.085236, 35.198535], [0.403033, 0.089712, 43.365718], [2.47498, 2.980039, 27.027625], [2.488814, 2.975236, 35.198535], [2.484492, 2.972795, 43.367902], [1.263636, 1.634666, 29.376237], [1.258834, 1.631939, 37.537661], [1.2617, 1.637894, 45.716089], [4.156703, 1.268791, 28.774849], [4.148834, 1.258061, 36.942394], [4.151136, 1.271903, 45.09652], [1.630785, 4.524433, 29.369556], [1.631166, 4.521939, 37.537661], [1.632133, 4.523061, 45.705804], [4.516055, 4.161202, 28.76973], [4.521166, 4.148061, 36.942394], [4.5119, 4.155064, 45.092812], [5.288252, 5.603941, 22.996417], [5.38126, 5.696647, 31.112183], [5.378814, 5.694764, 39.28152], [5.333651, 5.659992, 47.420818], [3.291992, 2.809322, 31.112981], [3.291186, 2.804764, 39.28152], [3.315555, 2.785721, 47.470212], [-0.025359, 0.028755, 24.984312], [0.0, 0.0, 33.157042], [0.00038, 0.000593, 41.328965], [2.907479, 2.906361, 24.985089], [2.89, 2.89, 33.157042], [2.888681, 2.890005, 41.324029], [2.853287, 2.893437, -0.005882], [0.004494, 0.005453, 29.070809], [0.0, 0.0, 37.240027], [-0.007029, 0.008502, 45.421037], [2.889097, 2.892484, 29.071907], [2.89, 2.89, 37.240027], [2.892093, 2.895614, 45.402332], [2.924889, 5.630594, 27.054808], [2.920669, 5.63306, 35.198535], [2.919572, 5.634311, 43.365613], [5.747555, 2.750423, 27.044919], [5.749331, 2.74306, 35.198535], [5.746284, 2.743677, 43.365941], [2.828182, 0.210077, 22.88288], [2.86098, 0.148148, 31.119546], [2.859331, 0.14694, 39.28152], [2.855874, 0.166452, 47.426027], [0.03151, 3.039568, 31.119501], [0.030669, 3.03694, 39.28152], [0.032882, 3.080004, 47.43515]]}}, "run_times": ["r²SCAN relaxation of a strained layer in the DFT code, 4 runs (20 atoms): 47 to 96 s each on 16 vCPUs (Intel Xeon).", "r²SCAN bands and permittivity of a strained layer in the DFT code, 2 runs (20 atoms): 124 to 187 s each on 16 vCPUs (Intel Xeon).", "r²SCAN, HSE06, dielectric-dependent hybrid and spin–orbit levels of a strained layer in the DFT code, 2 runs (20 atoms): 177 to 363 s each on 16 vCPUs (AMD EPYC).", "r²SCAN relaxation of the superlattice (120 atoms): 357 s on 16 vCPUs (Intel Xeon)."]}